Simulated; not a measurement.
{"formula": "InSnS2", "space_group": "P-1", "property": "spin–orbit splittings at the band edges", "method": {"name": "r²SCAN with spin–orbit coupling", "program": "dft", "known_error": "In our tests on 11 semiconductors with no atom heavier than tellurium, r²SCAN's split-off energies were typically 5% under the measured ones (in Carrier and Wei, arXiv:cond-mat/0403409), while its gaps are usually too narrow, and its spin splittings have had only one test against measurement (Sakano et al., arXiv:1205.3005)."}, "notes": ["The bands, and so the gap, were made self-consistent with spin–orbit coupling, with no atom moved.", "The crystal has an inversion, which with time reversal keeps every level twofold, so no band's spins are split.", "Coordinates of k are in the reciprocal axes of the conventional cell."], "caution": "The crystal's structure or ground state is in some doubt; see the notes after the results.", "values": {"r²SCAN_gap_without_the_coupling_eV": 0.62, "r²SCAN_gap_with_the_coupling_eV": 0.61, "valence_top_at": "near k = (0.2, 0.39, −0.09)", "conduction_bottom_at": "near k = (0.37, 0.12, 0.08)", "valence_spin_splitting_meV": 0, "valence_spin_splitting_coefficient_α_eV_Å": 0, "conduction_spin_splitting_meV": 0, "conduction_spin_splitting_coefficient_α_eV_Å": 0}, "structure": {"cell": {"a": 7.125, "b": 9.137, "c": 14.756, "alpha": 72.52, "beta": 70.9, "gamma": 65.81}, "sites": [["In", "2i", -0.0049, 0.3183, 0.3744], ["In", "2i", 0.298, 0.549, 0.1181], ["In", "2i", 0.4153, 0.9566, 0.1148], ["In", "2i", 0.4158, 0.2215, 0.3841], ["Sn", "2i", 0.039, 0.1067, 0.6236], ["Sn", "2i", 0.2513, 0.9244, 0.8804], ["Sn", "2i", 0.1117, 0.6355, 0.8761], ["Sn", "2i", 0.462, 0.6776, 0.3862], ["S", "2i", 0.1174, 0.1028, 0.2503], ["S", "2i", 0.0684, 0.4599, 0.7804], ["S", "2i", 0.1334, 0.8621, 0.0949], ["S", "2i", 0.2693, 0.8451, 0.5398], ["S", "2i", 0.2546, 0.4738, 0.5143], ["S", "2i", 0.3491, 0.3744, 0.0042], ["S", "2i", 0.5093, 0.4411, 0.244], ["S", "2i", 0.3584, 0.0449, 0.6856]], "relaxed_in": "r²SCAN+rVV10", "starting_structure": "a calculated one from the Alexandria database"}, "ground_state": {"method": "r²SCAN+rVV10", "program": "dft", "energy_above_hull_meV_per_atom": 122, "magnetic_order": "none"}, "notes_on_the_results": {"notes": ["Without the coupling, neither edge is a threefold level that lies clear of the other bands, so no split-off energy is given.", "The remaining notes are on the crystal's structure and ground state.", "The crystal's relaxation moved far from the starting structure.", "At its size, the gap in r²SCAN+rVV10 is typically 20 to 40% too narrow, by our tests, and can be under half the real one."]}, "run_times": {"this_property": ["r²SCAN single point, 2 runs (32 atoms): 14 s (18 k-points) and 17 s (64 k-points) on 16 vCPUs.", "r²SCAN single point with band energies, 3 runs (32 atoms, 32 k-points): from 19 s (bands at 45 k-points) to 1.8 min (bands at 111 k-points) on 16 vCPUs, summing to 3.2 min.", "r²SCAN+SOC single point with band energies (32 atoms, 24 k-points, with a search for the band edges over many further k-points): 94 s on 16 vCPUs (Intel Xeon).", "Together these used 85 vCPU-minutes."]}}